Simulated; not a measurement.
{"series": "WOCl* → WCl* + O*, on the clean faces of conductors", "what_changes": "the face", "about": "These values are gathered from the members' own records, and the series may have further members that aren't given here. A pair of members is compared in the methods that have both. The methods disagree on it if two put it in opposite orders, each by more than any stated margin, and it's otherwise too close to tell if one is within that margin. Signs are counted likewise. A percentage is null where the mean size is within the margin. Agreement between methods doesn't show that they're right.", "quantities": [{"quantity": "the reaction's energy, in eV", "methods_and_checks": ["Plane-wave PAW DFT. rev-vdW-DF2 made the structures and vibrations, from starts that learned potentials proposed, and r²SCAN+rVV10, optB88-vdW and RPBE are single points on those structures. optB88-vdW is close kin to rev-vdW-DF2, so their agreement shows little, and RPBE has no dispersion, so it binds large fragments too weakly. A star marks what is adsorbed. Each fragment is alone in its cell on a clean face, where a film that grows is crowded and rough. Energies are electronic, with no zero-point energy unless they say so. Against 9 binding energies of H, O and small molecules on Ru, Rh and Ir, derived from measurements, the mean absolute error was 0.33 eV (29% of the mean size) in rev-vdW-DF2, 0.49 (43%) in r²SCAN+rVV10, 0.33 (29%) in optB88-vdW and 0.29 (25%) in RPBE. In rev-vdW-DF2, all of them were too strong. RPBE's error is mostly that of NH₃ and two alkanes, which it binds too weakly or not at all. In rev-vdW-DF2, 7 differences between them of over 0.2 eV (0.61 on average) were 25% off, and 100% had the right sign. So rev-vdW-DF2 missed our pass mark (0.2 eV and 25%, with differences under 50% off and 85% right in sign). Trends between faces are barely tested. No measured case had a halogen, a precursor or a large ligand, or was on Mo or a compound. In all 26 whole reactions that were checked against tabulated enthalpies (of metal halides, carbonyls and RuO₄), all four methods put the way from the gaseous precursor to the film too far uphill, by a mean 1.6 to 1.9 eV a molecule (47% to 57% of the mean size). Their spread doesn't show this error, and how it's shared among the steps is unknown."], "members": [{"member": "W(110)", "rev-vdW-DF2": 0.06, "r²SCAN+rVV10": -0.08, "optB88-vdW": 0.07, "RPBE": -0.08}, {"member": "tetragonal WSi₂(112)", "note": "O* moves distant atoms of the slab by up to 0.49 Å, so its energy may include a change of the face itself.", "rev-vdW-DF2": 0.04, "r²SCAN+rVV10": 0.0, "optB88-vdW": 0.03, "RPBE": 0.06}], "agreement": {"margin": 0.05, "all methods but RPBE": {"on_each_member's_sign": {"agree": 0, "disagree": 1, "too_close_to_tell": 1}, "on_each_pair's_order": {"agree": 0, "disagree": 0, "too_close_to_tell": 1}}, "all methods": {"on_each_member's_sign": {"agree": 0, "disagree": 1, "too_close_to_tell": 1}, "on_each_pair's_order": {"agree": 0, "disagree": 0, "too_close_to_tell": 1}}, "r²SCAN+rVV10 against rev-vdW-DF2": {"on_each_member's_sign": {"agree": 0, "disagree": 1, "too_close_to_tell": 1}, "on_each_pair's_order": {"agree": 0, "disagree": 0, "too_close_to_tell": 1}, "mean_difference": -0.09, "mean_absolute_difference_as_percent_of_the_mean_size": null, "mean_absolute_difference_in_changes_between_members_as_percent_of_their_mean_size": null}, "optB88-vdW against rev-vdW-DF2": {"on_each_member's_sign": {"agree": 1, "disagree": 0, "too_close_to_tell": 1}, "on_each_pair's_order": {"agree": 0, "disagree": 0, "too_close_to_tell": 1}, "mean_difference": 0.0, "mean_absolute_difference_as_percent_of_the_mean_size": null, "mean_absolute_difference_in_changes_between_members_as_percent_of_their_mean_size": null}, "RPBE against rev-vdW-DF2": {"on_each_member's_sign": {"agree": 0, "disagree": 1, "too_close_to_tell": 1}, "on_each_pair's_order": {"agree": 0, "disagree": 0, "too_close_to_tell": 1}, "mean_difference": -0.06, "mean_absolute_difference_as_percent_of_the_mean_size": null, "mean_absolute_difference_in_changes_between_members_as_percent_of_their_mean_size": null}}}, {"quantity": "the barrier, as the rise from the reactants to the highest of them, the top and the products, in eV", "methods_and_checks": ["Plane-wave PAW DFT. rev-vdW-DF2 made the structures and vibrations, from starts that learned potentials proposed, and r²SCAN+rVV10, optB88-vdW and RPBE are single points on those structures. optB88-vdW is close kin to rev-vdW-DF2, so their agreement shows little, and RPBE has no dispersion, so it binds large fragments too weakly. A star marks what is adsorbed. Each fragment is alone in its cell on a clean face, where a film that grows is crowded and rough. Energies are electronic, with no zero-point energy unless they say so. Against 15 barriers of small molecules on Ru, Rh, Ir and NiAl, derived from measurements (three are those of functionals that match molecular beams, one of them RPBE), the mean absolute error was 0.41 eV (46% of the mean size) in rev-vdW-DF2, 0.50 (55%) in r²SCAN+rVV10, 0.35 (39%) in optB88-vdW and 0.16 (18%) in RPBE. On average rev-vdW-DF2 put the 7 from the gas 0.56 eV (77%) too low, the 5 splittings on the surface 0.29 eV (31%) too low and the 3 recombinations 0.28 eV (22%) too high. In rev-vdW-DF2, 29 differences between them of over 0.2 eV (0.87 on average) were 58% off, and 86% had the right sign. So rev-vdW-DF2 missed our pass mark (0.2 eV and 25%, with differences under 50% off and 85% right in sign). RPBE met it. Trends between faces are barely tested. No measured case had a halogen, a precursor or a large ligand, or was on Mo or a silicide. In all 26 whole reactions that were checked against tabulated enthalpies (of metal halides, carbonyls and RuO₄), all four methods put the way from the gaseous precursor to the film too far uphill, by a mean 1.6 to 1.9 eV a molecule (47% to 57% of the mean size). Their spread doesn't show this error, and how it's shared among the steps is unknown."], "members": [{"member": "W(110)", "rev-vdW-DF2": 1.02, "r²SCAN+rVV10": 0.92, "optB88-vdW": 1.01, "RPBE": 0.9}, {"member": "tetragonal WSi₂(112)", "note": "O* moves distant atoms of the slab by up to 0.49 Å, so its energy may include a change of the face itself. ", "rev-vdW-DF2": 1.27, "r²SCAN+rVV10": 1.45, "optB88-vdW": 1.24, "RPBE": 1.4}], "agreement": {"margin": 0.05, "all methods but RPBE": {"on_each_member's_sign": {"agree": 2, "disagree": 0}, "on_each_pair's_order": {"agree": 1, "disagree": 0}}, "all methods": {"on_each_member's_sign": {"agree": 2, "disagree": 0}, "on_each_pair's_order": {"agree": 1, "disagree": 0}}, "r²SCAN+rVV10 against rev-vdW-DF2": {"on_each_member's_sign": {"agree": 2, "disagree": 0}, "on_each_pair's_order": {"agree": 1, "disagree": 0}, "mean_difference": 0.04, "mean_absolute_difference_as_percent_of_the_mean_size": 12.2, "mean_absolute_difference_in_changes_between_members_as_percent_of_their_mean_size": 112.0}, "optB88-vdW against rev-vdW-DF2": {"on_each_member's_sign": {"agree": 2, "disagree": 0}, "on_each_pair's_order": {"agree": 1, "disagree": 0}, "mean_difference": -0.02, "mean_absolute_difference_as_percent_of_the_mean_size": 1.7, "mean_absolute_difference_in_changes_between_members_as_percent_of_their_mean_size": 8.0}, "RPBE against rev-vdW-DF2": {"on_each_member's_sign": {"agree": 2, "disagree": 0}, "on_each_pair's_order": {"agree": 1, "disagree": 0}, "mean_difference": 0.005, "mean_absolute_difference_as_percent_of_the_mean_size": 10.9, "mean_absolute_difference_in_changes_between_members_as_percent_of_their_mean_size": 100.0}}}]}